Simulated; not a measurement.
{"formula": "Nb3Rh4Zn", "space_group": "Pmma", "property": "optical response and colour of a metal", "method": {"name": "r²SCAN", "program": "dft", "known_error": "In our tests on 21 metals, its reflectance near 633 nm missed the measured one by 4 percentage points in the median, but by 19 to 28 in copper, TiN and AuAl₂, and in an earlier test by 38 in VN."}, "notes": ["The spectrum is that of independent particles, without local fields or spin–orbit coupling. The free electrons' damping isn't calculated, but taken as 0.1 eV. The transitions between bands are smeared by 0.1 eV, and their lifetimes, which would smooth peaks and dips, are left out.", "A reflectance is a flat surface's at normal incidence, and the colour is that of its mirror reflection in daylight. They and ε are means over polarisations. The film is free-standing and has that mean ε, and the sunlight is AM1.5G. The sphere is far smaller than the wavelength, and a value for a range is a mean over photon energy.", "The lowest plasmon is taken as the first energy at which ε₁ rises through zero with an ε₂ under 2, or under 5 if that zero is sharp. The strongest peak of energy loss can lie far higher. Over 8 eV ε₁ often grazes zero, so the plasmon can be many eV wide, and another zero could have counted. Its energy hasn't been tested against measurement."], "structure": {"cell": {"a": 9.036, "b": 5.665, "c": 4.729}, "sites": [["Nb", "2a", 0, 0, 0], ["Nb", "2e", 0.25, 0, 0.3887], ["Nb", "2f", 0.25, 0.5, 0.3595], ["Rh", "4h", 0, 0.2534, 0.5], ["Rh", "4k", 0.25, 0.2572, 0.8726], ["Zn", "2b", 0, 0.5, 0]], "relaxed_in": "r²SCAN", "starting_structure": "a calculated one from the Alexandria database"}, "values": {"unscreened_plasma_energy_of_free_electrons_eV": 3.3, "polarisation_of_plasmon_and_onset": "none, as they are those of the mean ε", "lowest_plasmon_eV": 11.7, "interband_onset_eV": null, "reflectance_percent": {"450 nm": 57, "550 nm": 60, "633 nm": 61, "650 nm": 61}, "permittivity_at_633_nm": {"ε1": -0.35, "ε2": 32}, "interband_ε2": {"0.5 eV": 120, "0.75 eV": 83, "1 eV": 60, "1.25 eV": 49, "1.5 eV": 35, "2 eV": 31, "3 eV": 22, "5 eV": 13}, "plasmonic_quality_−ε1/ε2_at_633_nm": 0.01, "colour_CIELAB": {"L*": 82, "a*": 0, "b*": 3, "C*": 3}, "sunlight_absorbed_by_an_opaque_piece_percent": 36, "daylight_through_a_10_nm_film_percent": 15, "width_of_hyperbolic_range_eV": 0.0, "absorption_of_a_small_sphere_in_water_um2_per_um3": {"400 to 700 nm": 10, "700 to 1350 nm": 3.5}, "mean_interband_ε2_from_800_to_2500_nm": 66}, "ground_state": {"method": "r²SCAN", "program": "dft", "energy_above_hull_meV_per_atom": 59, "magnetic_order": "none"}, "notes_on_the_results": {"notes": ["The free electrons' plasma energy is 3.30 eV (3.2 along a, 3.3 along b and 3.3 along c). The mean ε₁ first rises through zero at 1.75 eV, but with an ε₂ of 32 that is too damped to count as a plasmon. The lowest zero that is sharp, or has little loss, is the plasmon at 11.70 eV.", "The mean ε₂ of the transitions between bands is already over 1 at 0.3 eV, the lowest energy that is looked at, so no onset is given. A clear window, in which it stays under 1 just above the plasmon, is looked for only where the plasmon lies under 5 eV.", "At 633 nm, by axis, ε is −2.0 + 29i along a, −6.2 + 31i along b and 7.1 + 35i along c. Depending on the polarisation, it reflects 61% along a, 64% along b and 60% along c, a contrast of 4 points.", "The absorption of a small sphere of it in water has no strong, clear peak between 0.5 and 5 eV, but rises to 40 μm² per μm³ by 5 eV. The sphere's plasmon needs ε₁ near −3.5 and a small ε₂.", "From 1.31 eV to 2.25 eV, ε₁ is negative for one polarisation and positive for another, and that is the widest of several such stretches. But to count as hyperbolic it has to be larger in size than ε₂ in both, and no such range is 0.05 eV wide. Within that stretch it comes nearest at 1.68 eV, where ε is −0.69 + 31i along a, −10 + 34i along b and 8.5 + 32i along c."]}, "run_times": {"this_property": ["r²SCAN single point with independent-particle optics (16 atoms, 252 k-points, 126-point k-mesh for the optics, 264 bands, k·p interpolation between the k-points): 6.1 min on 4 vCPUs (Intel Xeon)."]}}